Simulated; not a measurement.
{"formula": "V2O5", "space_group": "Pnma", "property": "band gap under pressure", "method": {"name": "r²SCAN+rVV10, from cells of slightly less and more volume with the shape and atoms relaxed, at 0 K", "program": "dft", "known_error": "In our tests of r²SCAN on nine mostly stiff crystals without moments, the gap's dE/d ln V was on average 1.0 eV from the measured one and its dE/dP 7 meV per GPa, though a soft crystal's error per GPa can be many times that."}, "notes": ["Its molecules, chains or layers are only weakly bound to one another, so the modulus, and any slope per GPa, is rough.", "The remaining notes are on the crystal's structure and ground state.", "A crystal with this formula and space group has been made, but this one began from another, predicted structure, and needn't have the same arrangement of atoms.", "In our tests on thirteen oxides of pentavalent V, the gap in r²SCAN was from 13% narrower than the measured one to 30% wider, and more often wider."], "caution": "Some of these results are doubtful; see the notes after them.", "structure": {"cell": {"a": 9.038, "b": 5.846, "c": 7.62}, "sites": [["V", "4c", 0.079, 0.25, 0.1822], ["V", "4c", 0.3211, 0.25, 0.8452], ["O", "4c", 0.192, 0.25, 0.7076], ["O", "4c", 0.2435, 0.25, 1.0592], ["O", "4c", 0.4378, 0.25, 0.4423], ["O", "8d", 0.0757, 0.4958, 0.316]], "relaxed_in": "r²SCAN+rVV10", "starting_structure": "a calculated one from the Materials Project"}, "values": {"gap_slope_with_pressure_meV_per_GPa": -6.9, "gap_slope_with_log_volume_eV": 0.15, "least_direct_gap_slope_with_log_volume_eV": -0.26, "hydrostatic_bulk_modulus_GPa": 21.9}, "measured": ["Measured on V2O5 (Pmmn): bulk modulus 50 GPa."], "ground_state": {"method": "r²SCAN+rVV10", "program": "dft", "energy_above_hull_meV_per_atom": 55, "band_gap_eV": 2.9, "magnetic_order": "none"}, "notes_on_the_results": {"notes": ["With 2% less and more volume (steps of 0.02 in ln V), and the shape and atoms relaxed, the pressure changes by +0.49 and −0.39 GPa, which is a bulk modulus of 21.9 GPa. Each 1% of volume changes a by 0.56%, b by 0.00% and c by 0.44%.", "The r²SCAN+rVV10 gap changes by −4 meV when squeezed and by +2 meV when stretched, so dE/d ln V is 0.15 eV and dE/dP is −6.9 meV per GPa.", "The least direct gap changes by +4 meV when squeezed and by −6 meV when stretched, so its dE/d ln V is −0.26 eV and its dE/dP is 11.7 meV per GPa.", "A slope of under 1 eV in the volume is within the method's error, so even its sign is unsure.", "The remaining notes are on the crystal's structure and ground state.", "The crystal's relaxation moved far from the starting structure.", "The crystal lies 55 meV per atom above another structure of this formula, one from our own calculations in space group P4/n.", "Another structure of this formula, a measured one (COD 2020756) in space group Pmmn, lies 42 meV per atom below the crystal."]}, "run_times": {"this_property": ["r²SCAN+rVV10 relaxation in a fixed cell, 6 runs (28 atoms, 96 k-points): from 10 s (1 step) to 48 s (6 steps) on 16 vCPUs (AMD EPYC), summing to 3.1 min.", "r²SCAN+rVV10 single point with band energies, 3 runs (28 atoms, 24 k-points): from 8 s (bands at 31 k-points) to 11 s (bands at 49 k-points) on 16 vCPUs (AMD EPYC), summing to 29 s.", "Together these used 58 vCPU-minutes."]}}